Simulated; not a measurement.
{"material": "amorphous SiO₂/largely crystalline HfO₂ with an oxide layer of 50% Ce and 50% Ge", "family": "dipole layers between amorphous silica and largely crystalline hafnia", "design": {"dopant": "Ge", "codopant": "Ce", "share": 50}, "added_cations_1e14_per_cm2": {"Ce": 3.63, "Ge": 3.63}, "method": "Learned potentials made this structure. NEP89 quenched the two films, and PET-MAD relaxed them, and then, with every mass set to 25 u, melted the middle of the stack at 5000 K, held it at 3200 K for 4.5 ps, cooled it to 1400 K in 9 ps and then to 100 K, and relaxed it. r²SCAN at 500 eV (PAW, Γ point, dipole correction) then relaxed it for up to 12 steps, towards 0.12 eV/Å. Atoms tagged 0 stayed where the potentials put them, and those tagged 2 moved as one body. The undoped stacks' and crystalline oxides' values were calculated beforehand in the DFT code, with the same PAW files. A threshold shift is the vacuum step of a blank, which is the same stack with a layer of HfO₂, less this stack's.", "check_against_measurements": "This method missed its check: for six elements, differences between mean shifts were 0.32 V off, where 0.25 was allowed and predicting no change gives 0.44. That supports a large change's direction, and not its size. The other quantities are unchecked. No measured shift was compared for Ce. No measured shift was compared for Ge.", "limits": "There is no silicon channel, gate metal or fixed charge, and the layer was put at the interface by hand. The potentials have no explicit long-range electrostatics. PET-MAD's energies favour large dipoles more than r²SCAN's do, so it probably exaggerates differences between layers. The slab's free faces can set its gap. The melt's height is fixed by an assumed volume for each oxide, which the added thickness mostly repeats.", "note": "This is one small glass. Its step scatters from glass to glass by 0.6 to 1.2 V, depending on the layer, so only the mean of many is a prediction. A state's shares are as the DFT code divides it among the atoms, and another division would give other shares.", "zero_of_the_shifts": "The blank only adds HfO₂ to HfO₂, which should shift nothing, yet its vacuum step lies 0.26 ± 0.05 V from that of the stack with no layer, for an unknown cause. So the zero of these shifts is unsure by about that much, and those from the blank were mostly more negative than the measured ones.", "threshold_shift_of_all_cells_V": {"mean": -0.392, "standard_error": 0.061, "cells": 122, "mean_from_the_stack_with_no_layer": -0.126}, "r2SCAN": {"vacuum_step_hafnia_less_silica_eV": -2.028, "slab_gap_eV": 1.319, "highest_filled_state_shares": {"O": 0.96, "Si": 0.04, "Hf": 0.0, "Ce": 0.0, "Ge": 0.0}, "lowest_empty_state_shares": {"O": 0.04, "Si": 0.0, "Hf": 0.0, "Ce": 0.96, "Ge": 0.0}, "threshold_shift_V": 0.676, "largest_force_left_eV_per_angstrom": 0.101, "dopants": {"Ce": {"effective_coordination_number": 5.08, "oxygen_bond_angstrom": 2.239, "share_of_its_oxygens_on_Si": 0.3, "share_of_its_oxygens_on_Hf": 0.83}, "Ge": {"effective_coordination_number": 4.18, "oxygen_bond_angstrom": 1.778, "share_of_its_oxygens_on_Si": 0.19, "share_of_its_oxygens_on_Hf": 0.75}}, "Si_O_Si_bridges": 42, "oxygens_on_one_Si": 12, "O_O_bonds": 0}, "structure_from_the_learned_potentials": {"cell_angstrom": [10.5, 10.5, 29.0], "elements": "O O O O Si O O Si O Si O Si O O O O O Si Si O O Si Si Si O Si O O O Si O O O Si Si O O O Si O Si O O Si O Si O O Si O O O O O Si O O O O O O Si O Si Si O O O Si O O Si O O Hf O O O O O Hf O Hf Hf O O O Hf Hf O Hf Hf O O Hf Hf O O O O O O O O O Hf O O Hf Hf O O O O O O O Hf O O O Hf Hf Hf O Hf Hf O O O Hf O O O Hf O O O Hf O Hf O Hf O O O O Ce O O Ge O O O O Ce O Ge O O O Ce Ge O O Ge O Ce", "tags": "111010101100111010101010011111110101000001110000000000011001110011110001112212122212112122222111111122121221212212112121112111222212211221112122111111111111111111111111", "positions_angstrom": [[1.092, 8.111, 12.594], [7.768, 8.204, 9.647], [7.762, 1.056, 15.762], [5.884, 2.443, 5.405], [1.54, 0.455, 16.45], [0.564, 1.267, 5.32], [6.686, 2.313, 11.982], [8.22, 1.629, 8.206], [10.349, 6.35, 11.267], [3.271, 5.873, 10.068], [4.979, 0.571, 7.171], [3.121, 4.092, 7.588], [7.508, 10.423, 11.203], [4.284, 9.061, 16.267], [0.471, 8.636, 9.955], [8.508, 2.124, 5.166], [9.122, 8.577, 11.85], [9.2, 8.319, 5.783], [1.636, 8.151, 8.928], [8.0, 7.351, 5.177], [5.649, 0.963, 9.759], [5.835, 0.018, 8.424], [7.701, 8.842, 11.14], [1.862, 1.843, 8.683], [3.276, 1.653, 5.537], [4.331, 8.026, 8.863], [8.125, 2.006, 9.775], [3.532, 4.788, 8.952], [0.006, 4.006, 10.283], [1.307, 7.186, 13.929], [8.876, 5.932, 9.15], [1.946, 6.646, 9.499], [7.012, 6.582, 7.454], [9.451, 5.232, 10.521], [3.934, 6.487, 6.075], [3.035, 8.962, 9.16], [9.583, 1.3, 7.402], [5.411, 6.386, 5.381], [4.66, 1.943, 6.355], [0.157, 7.94, 5.133], [6.974, 6.236, 5.852], [0.482, 2.194, 12.162], [2.412, 2.471, 10.13], [6.942, 1.353, 10.72], [1.915, 0.639, 7.591], [9.534, 1.0, 5.799], [1.792, 3.168, 7.72], [2.84, 7.321, 5.216], [8.152, 7.243, 8.414], [7.395, 0.229, 8.017], [2.162, 9.77, 5.33], [4.149, 7.168, 7.517], [7.429, 4.682, 5.534], [3.195, 5.057, 6.3], [1.643, 8.293, 5.713], [2.654, 3.589, 13.493], [4.484, 6.97, 10.075], [9.048, 9.944, 5.532], [7.467, 2.858, 7.447], [6.449, 8.176, 11.943], [3.256, 5.148, 11.48], [0.766, 2.602, 10.638], [4.41, 3.12, 7.444], [1.981, 0.748, 5.946], [3.418, 4.958, 13.072], [0.41, 1.53, 9.462], [5.582, 8.981, 8.686], [2.424, 1.014, 17.679], [7.337, 3.072, 5.839], [9.196, 7.953, 7.386], [1.437, 8.235, 7.31], [0.028, 7.939, 11.387], [2.411, 8.195, 18.186], [5.592, 1.249, 17.175], [2.271, 0.55, 23.439], [0.519, 6.948, 23.863], [10.45, 6.564, 14.503], [2.275, 9.796, 21.854], [9.24, 9.146, 18.442], [5.772, 9.804, 21.851], [9.27, 0.551, 23.437], [5.772, 7.277, 22.052], [8.834, 10.484, 19.906], [5.771, 0.553, 23.435], [7.517, 3.507, 20.202], [2.436, 0.278, 15.099], [5.771, 2.027, 22.045], [4.294, 7.628, 18.158], [7.523, 8.39, 22.335], [7.522, 4.508, 23.808], [5.771, 5.803, 23.44], [0.523, 3.136, 22.337], [4.023, 4.507, 23.811], [6.043, 6.746, 17.305], [7.606, 7.739, 18.299], [9.468, 5.335, 15.714], [4.045, 3.436, 20.167], [4.261, 8.697, 20.137], [9.34, 6.71, 17.483], [6.5, 3.641, 15.423], [0.522, 4.506, 23.808], [9.272, 7.272, 22.042], [0.325, 0.661, 19.928], [7.525, 6.95, 23.862], [1.069, 4.44, 15.85], [7.522, 3.14, 22.334], [2.272, 7.269, 22.048], [7.778, 9.031, 16.492], [4.02, 8.388, 22.338], [6.128, 10.095, 16.148], [7.522, 9.758, 23.81], [0.52, 9.756, 23.805], [7.413, 6.013, 19.455], [2.272, 2.019, 22.047], [3.612, 2.941, 16.146], [4.12, 6.001, 19.414], [4.02, 6.949, 23.867], [5.714, 5.714, 15.49], [9.273, 2.022, 22.047], [2.516, 6.144, 13.707], [6.959, 0.652, 19.951], [0.452, 7.818, 18.346], [4.021, 3.139, 22.336], [5.842, 4.723, 19.758], [8.751, 4.001, 17.307], [4.091, 2.299, 18.127], [2.271, 5.799, 23.44], [5.771, 4.555, 21.853], [4.021, 1.699, 23.863], [4.023, 9.757, 23.812], [2.314, 4.821, 19.822], [7.521, 1.7, 23.86], [9.269, 9.8, 21.852], [0.6, 3.594, 20.215], [7.231, 2.627, 16.959], [9.273, 4.549, 21.85], [0.522, 1.697, 23.866], [0.597, 8.51, 20.193], [9.207, 0.024, 16.755], [4.245, 0.731, 19.572], [9.271, 5.802, 23.434], [9.416, 3.731, 14.346], [0.523, 8.385, 22.334], [2.274, 4.548, 21.855], [7.562, 8.639, 20.21], [5.655, 7.422, 14.578], [4.946, 4.972, 13.634], [9.296, 4.582, 19.427], [0.678, 9.687, 17.048], [2.527, 3.821, 18.154], [5.589, 10.039, 19.925], [8.725, 1.251, 18.174], [3.756, 5.823, 16.463], [0.837, 5.982, 19.122], [3.842, 8.978, 13.262], [0.884, 2.76, 14.169], [5.73, 3.627, 18.094], [5.593, 8.655, 13.373], [1.844, 8.15, 15.125], [0.244, 1.306, 15.909], [7.717, 5.742, 14.918], [7.37, 3.895, 13.257], [2.717, 4.395, 16.462], [8.269, 4.789, 11.565], [5.856, 9.118, 18.298], [3.2, 9.193, 14.878], [6.088, 10.112, 14.181], [2.096, 10.271, 19.658]]}, "structure_after_r2SCAN": {"cell_angstrom": [10.5, 10.5, 29.0], "elements": "O O O O Si O O Si O Si O Si O O O O O Si Si O O Si Si Si O Si O O O Si O O O Si Si O O O Si O Si O O Si O Si O O Si O O O O O Si O O O O O O Si O Si Si O O O Si O O Si O O Hf O O O O O Hf O Hf Hf O O O Hf Hf O Hf Hf O O Hf Hf O O O O O O O O O Hf O O Hf Hf O O O O O O O Hf O O O Hf Hf Hf O Hf Hf O O O Hf O O O Hf O O O Hf O Hf O Hf O O O O Ce O O Ge O O O O Ce O Ge O O O Ce Ge O O Ge O Ce", "tags": "111010101100111010101010011111110101000001110000000000011001110011110001112212122212112122222111111122121221212212112121112111222212211221112122111111111111111111111111", "positions_angstrom": [[1.169, 8.152, 12.523], [7.795, 8.204, 9.651], [7.846, 1.176, 15.625], [5.884, 2.443, 5.405], [1.645, 0.612, 16.338], [0.564, 1.267, 5.32], [6.669, 2.331, 11.959], [8.22, 1.629, 8.206], [10.349, 6.378, 11.268], [3.282, 5.9, 10.039], [4.979, 0.571, 7.171], [3.121, 4.092, 7.588], [7.522, 10.435, 11.201], [4.361, 9.193, 16.178], [0.469, 8.656, 9.93], [8.508, 2.124, 5.166], [9.161, 8.619, 11.863], [9.2, 8.319, 5.783], [1.644, 8.173, 8.917], [8.0, 7.351, 5.177], [5.647, 0.957, 9.762], [5.835, 0.018, 8.424], [7.743, 8.858, 11.131], [1.862, 1.843, 8.683], [3.276, 1.653, 5.537], [4.338, 8.041, 8.848], [8.125, 2.012, 9.774], [3.529, 4.787, 8.951], [0.082, 4.049, 10.263], [1.378, 7.261, 13.874], [8.911, 5.94, 9.122], [1.952, 6.668, 9.49], [7.012, 6.582, 7.454], [9.498, 5.251, 10.481], [3.934, 6.487, 6.075], [3.045, 8.979, 9.152], [9.583, 1.3, 7.402], [5.411, 6.386, 5.381], [4.66, 1.943, 6.355], [0.157, 7.94, 5.133], [6.974, 6.236, 5.852], [0.441, 2.214, 12.133], [2.421, 2.447, 10.134], [6.942, 1.357, 10.709], [1.915, 0.639, 7.591], [9.534, 1.0, 5.799], [1.792, 3.168, 7.72], [2.84, 7.321, 5.216], [8.152, 7.243, 8.414], [7.395, 0.229, 8.017], [2.162, 9.77, 5.33], [4.149, 7.168, 7.517], [7.429, 4.682, 5.534], [3.195, 5.057, 6.3], [1.643, 8.293, 5.713], [2.707, 3.627, 13.428], [4.499, 6.986, 10.058], [9.048, 9.944, 5.532], [7.467, 2.858, 7.447], [6.495, 8.166, 11.917], [3.265, 5.196, 11.458], [0.783, 2.616, 10.617], [4.41, 3.12, 7.444], [1.981, 0.748, 5.946], [3.463, 5.006, 13.035], [0.398, 1.557, 9.446], [5.598, 8.98, 8.678], [2.541, 1.197, 17.543], [7.337, 3.072, 5.839], [9.196, 7.953, 7.386], [1.437, 8.235, 7.31], [0.051, 7.968, 11.364], [2.508, 8.354, 18.099], [5.685, 1.399, 17.073], [2.386, 0.727, 23.298], [0.633, 7.125, 23.722], [10.5, 6.666, 14.421], [2.389, 9.974, 21.713], [9.344, 9.285, 18.265], [5.887, 9.981, 21.71], [9.385, 0.728, 23.296], [5.886, 7.454, 21.911], [8.961, 10.601, 19.753], [5.886, 0.731, 23.294], [7.629, 3.667, 20.058], [2.525, 0.381, 14.991], [5.886, 2.204, 21.904], [4.386, 7.779, 18.032], [7.637, 8.568, 22.194], [7.637, 4.685, 23.667], [5.886, 5.98, 23.299], [0.638, 3.313, 22.196], [4.137, 4.684, 23.67], [6.129, 6.858, 17.228], [7.706, 7.882, 18.167], [9.484, 5.475, 15.632], [4.166, 3.608, 20.024], [4.355, 8.877, 20.002], [9.442, 6.836, 17.362], [6.607, 3.72, 15.33], [0.636, 4.683, 23.667], [9.387, 7.449, 21.901], [0.433, 0.825, 19.767], [7.639, 7.128, 23.721], [1.113, 4.564, 15.779], [7.637, 3.317, 22.193], [2.386, 7.446, 21.908], [7.856, 9.145, 16.342], [4.135, 8.566, 22.198], [6.214, 10.232, 16.038], [7.636, 9.935, 23.669], [0.635, 9.933, 23.664], [7.547, 6.158, 19.327], [2.386, 2.196, 21.906], [3.77, 3.19, 16.035], [4.228, 6.166, 19.32], [4.134, 7.126, 23.726], [5.766, 5.78, 15.451], [9.387, 2.199, 21.906], [2.567, 6.181, 13.708], [7.09, 0.784, 19.822], [0.556, 7.972, 18.21], [4.136, 3.317, 22.195], [5.961, 4.902, 19.621], [8.834, 4.134, 17.212], [4.207, 2.497, 18.003], [2.386, 5.977, 23.299], [5.886, 4.732, 21.712], [4.136, 1.876, 23.722], [4.138, 9.934, 23.671], [2.443, 5.007, 19.692], [7.635, 1.878, 23.719], [9.384, 9.977, 21.711], [0.715, 3.773, 20.092], [7.344, 2.719, 16.879], [9.387, 4.726, 21.71], [0.636, 1.874, 23.725], [0.662, 8.684, 20.049], [9.302, 0.133, 16.587], [4.341, 0.913, 19.448], [9.386, 5.979, 23.293], [9.42, 3.858, 14.271], [0.637, 8.562, 22.193], [2.388, 4.725, 21.714], [7.724, 8.77, 20.068], [5.633, 7.469, 14.526], [4.99, 5.019, 13.593], [9.421, 4.746, 19.31], [0.802, 9.85, 16.957], [2.595, 3.967, 18.046], [5.676, 10.231, 19.784], [8.818, 1.357, 18.005], [3.792, 6.019, 16.432], [0.948, 6.142, 18.99], [3.882, 9.035, 13.181], [0.876, 2.919, 14.077], [5.85, 3.811, 17.953], [5.622, 8.693, 13.312], [1.904, 8.236, 15.068], [0.342, 1.45, 15.8], [7.738, 5.875, 14.85], [7.364, 3.944, 13.186], [2.769, 4.576, 16.366], [8.309, 4.771, 11.492], [5.97, 9.268, 18.178], [3.261, 9.281, 14.798], [6.14, 10.161, 14.083], [2.213, 10.427, 19.511]]}, "run_times": ["melt and quench of 2 cells with the learned potential PET-MAD, 64 runs (168 atoms): 2,917 to 5,629 s each on 4 vCPUs (AMD EPYC, Intel Xeon).", "r²SCAN relaxation, 128 runs (168 atoms): 474 to 12,619 s each on 16 vCPUs (AMD EPYC, Intel Xeon).", "HSE06 single point, 4 runs (168 atoms): 518 to 1,249 s each on 16 vCPUs (AMD EPYC, Intel Xeon)."]}